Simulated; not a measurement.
{"material": "ErH₂ on AlN(000-1)", "family": "contacts to nitride semiconductors", "design": {"semiconductor": "AlN", "face": "(000-1)", "contact": "ErH2"}, "name": "ErH₂ on AlN(000-1)", "semiconductor": "AlN", "semiconductor_face": "(000-1)", "contact": "ErH2", "contact_structure": "relaxed from COD 9009012", "contact_space_group": "Fm-3m", "spin": "none, so any magnetic order is left out", "terminating_element": null, "segregated_element": null, "method": "Periodic cells of alternating semiconductor and contact, each with two interfaces and its own orientation of the contact, which takes the strain. The learned potential PET-MAD chose each cell's endings and arrangement. Our DFT code then relaxed all but the semiconductor's middle in r²SCAN (PAW, 480 eV). A barrier joins r²SCAN's Fermi level to the bulk's HSE06 band edges through the electrostatic potential in that middle, with spin–orbit coupling in the valence edge. It is the named face's, and the interface energy is the mean of that face's and the opposite one's. The interface energy is against the bulk semiconductor and the strained contact, whose strain energy is the learned potential's, at the chemical potentials given, which are in the middle of any range that is left free, and against the pure element for any added atoms. That with no reservoir has each cell at the potentials that favour it least, of those that the two crystals allow. A relaxation has settled once its forces are under 0.12 eV/Å and the next step promises under 0.03 eV, or once they are under 0.35 eV/Å and two steps have gained under 0.03 eV.", "check_against_measurements": {"summary": "This method failed its comparison with measurements on such contacts. Against published electron barriers of 13 contacts on GaN and AlN, it was 1.16 eV off (root mean square), though studies of n-type and p-type layers differ by more than that among themselves. Within one study, the difference between two contacts was 1.00 eV off, which is worse than the 0.42 eV of predicting none. AlGaN₂, BN, most compounds and interface energies are unchecked. That comparison came before the search was made to favour stoichiometric faces, and a rerun of most of its cases was still worse than predicting none. The calculated gaps of GaN and AlN are 3.15 and 5.61 eV, against a measured 3.43 (Liu et al., MRS Proceedings) and 6.02 (Physical Review B 82, 075208, 2010). So these values are this method's, and aren't known to be a real contact's.", "properties": {}}, "known_limit": "Where our DFT code holds a lanthanide's 4f shell in the core, it uses pslibrary's PAW files with an added f projector. That projector was set by agreement with VASP, so a repeat in VASP isn't wholly independent.", "notes": ["on this polar face the barrier is rough, as the potential's slope in the semiconductor's middle is followed in a straight line to the face", "the 4f electrons of Er are held in the core, as for a trivalent atom", "every interface is clean and at 0 K; the search lets the outer 3 to 4 Å of each crystal mix, which for a reactive metal can take up most or all of the contact, as that may be only 11 Å thick", "the search is short and can miss the lowest arrangement, and the barriers have no image lowering or band bending", "the k-mesh is shifted to leave out the zone's centre, so states at a band's very edge aren't sampled; a negative barrier means that the Fermi level lies in the band, and its size is rough", "VASP supplied the band edges' small steps from the k-mesh to the true extrema, and the spin–orbit shift", "the learned potential was given Y in place of Er", "in choosing the cells, any more or less N than a stoichiometric face has was priced at whichever end of the semiconductor's range of chemical potentials favours it least", "the search could add or remove outer atoms, so the element that meets the contact needn't be the one that usually ends this face"], "electron_barrier_eV": 2.34, "hole_barrier_eV": 3.27, "hse06_band_gap_eV": 5.61, "interface_energy_J_per_m2": 1.75, "interface_energy_with_no_reservoir_J_per_m2": 1.97, "values_are": "means over the cells", "cells_without_a_result": 0, "barrier_standard_error_eV": 0.19, "barrier_standard_error_is": "from the 0.27 eV by which such a contact's cells usually scatter", "chemical_potentials_against_the_elements_eV": {"Al": -1.63, "N": -1.63, "Er": -1.21, "H": -0.61}, "cells": [{"contact_face": "(100)", "contact_strains_percent": [5.5, 1.5], "area_angstrom2": 41.8, "formula": "H30Al45Er15N45", "electron_barrier_eV": 2.18, "hole_barrier_eV": 3.43, "interface_energy_J_per_m2": 1.6, "rough_electron_barrier_at_the_opposite_face_eV": 1.34, "k_mesh": [6, 4, 1], "largest_force_eV_per_angstrom": 0.057, "relaxation_settled": true, "thickest_mixed_layer_angstrom": 0.0, "contact_atoms": 45, "contact_atoms_over_3.6_angstrom_from_the_semiconductors": 27, "structure_from_the_learned_potential": {"lattice_angstrom": [[4.659, 2.69, 0.0], [-6.212, 5.38, 0.0], [0.841, -3.081, 35.641]], "species": ["H", "H", "H", "H", "H", "H", "Er", "Er", "Er", "H", "H", "H", "H", "H", "H", "Al", "Al", "Al", "Al", "Al", "N", "N", "N", "N", "N", "Al", "Al", "Al", "Al", "Al", "N", "N", "N", "N", "N", "Al", "Al", "Al", "Al", "Al", "N", "N", "N", "N", "N", "Al", "Al", "Al", "Al", "Al", "N", "N", "N", "N", "N", "Al", "Al", "Al", "Al", "Al", "N", "N", "N", "N", "N", "Al", "Al", "Al", "Al", "Al", "N", "N", "N", "N", "N", "Al", "Al", "Al", "Al", "Al", "N", "N", "N", "N", "N", "Al", "Al", "Al", "Al", "Al", "N", "N", "N", "N", "N", "Al", "Al", "Al", "Al", "Al", "N", "N", "N", "N", "N", "Er", "Er", "Er", "H", "H", "H", "H", "H", "H", "Er", "Er", "Er", "H", "H", "H", "H", "H", "H", "Er", "Er", "Er", "H", "H", "H", "H", "H", "H", "Er", "Er", "Er"], "cartesian_positions_angstrom": [[0.811, 4.354, -14.435], [-2.808, 5.25, -14.439], [-0.482, 6.593, -14.435], [-1.517, 3.009, -14.439], [-0.232, 0.766, -14.382], [2.101, 2.104, -14.383], [-3.334, 3.45, -13.191], [-2.268, 6.998, -13.188], [0.273, 2.601, -13.189], [-0.376, 6.417, -11.91], [0.723, 4.525, -11.913], [-1.536, 2.823, -11.893], [-2.983, 5.322, -11.895], [-0.069, 0.499, -11.82], [1.954, 2.372, -11.82], [0.002, 5.379, -10.343], [-3.103, 5.38, -10.172], [-1.55, 2.69, -10.173], [0.013, 0.039, -10.149], [1.595, 2.679, -10.149], [-3.119, 3.577, -9.71], [-1.549, 6.282, -9.689], [0.008, 3.585, -9.69], [-4.638, 6.268, -9.63], [3.11, 3.606, -9.631], [-3.116, 3.58, -7.734], [-1.546, 6.27, -7.732], [-0.001, 3.594, -7.732], [-4.653, 6.272, -7.697], [3.106, 3.593, -7.697], [-3.098, 5.371, -7.187], [-1.556, 2.7, -7.188], [-1.553, 8.062, -7.181], [0.001, 5.378, -7.183], [1.549, 2.692, -7.181], [-3.101, 5.375, -5.255], [-1.553, 2.694, -5.255], [0.001, 5.379, -5.254], [0.0, -0.004, -5.251], [1.55, 2.69, -5.252], [1.555, 0.894, -4.702], [-3.106, 3.585, -4.697], [-1.553, 6.274, -4.697], [3.105, 3.587, -4.702], [-0.001, 3.587, -4.697], [1.553, 0.897, -2.781], [-3.106, 3.586, -2.781], [-1.553, 6.276, -2.781], [3.106, 3.586, -2.781], [0.0, 3.586, -2.781], [-3.106, 5.38, -2.193], [-1.553, 2.69, -2.193], [0.0, 5.38, -2.193], [0.0, 0.0, -2.193], [1.553, 2.69, -2.193], [-3.106, 5.38, -0.294], [-1.553, 2.69, -0.294], [0.0, 5.38, -0.294], [0.0, 0.0, -0.294], [1.553, 2.69, -0.294], [1.553, 0.897, 0.294], [-3.106, 3.586, 0.294], [-1.553, 6.276, 0.294], [3.106, 3.586, 0.294], [0.0, 3.586, 0.294], [1.553, 0.897, 2.193], [-3.106, 3.586, 2.193], [-1.553, 6.276, 2.193], [3.106, 3.586, 2.193], [0.0, 3.586, 2.193], [-3.106, 5.38, 2.781], [-1.553, 2.69, 2.781], [0.0, 5.38, 2.781], [0.0, 0.0, 2.781], [1.553, 2.69, 2.781], [-3.102, 5.378, 4.668], [-1.555, 2.692, 4.668], [0.001, 5.384, 4.668], [0.001, -0.004, 4.668], [1.553, 2.689, 4.671], [1.556, 0.889, 5.276], [-3.108, 3.589, 5.295], [-1.551, 6.272, 5.295], [3.109, 3.588, 5.277], [-0.005, 3.593, 5.276], [-4.654, 6.257, 7.149], [-0.014, 3.602, 7.149], [3.102, 3.585, 7.152], [-1.542, 6.269, 7.178], [-3.105, 3.6, 7.18], [1.531, 2.677, 7.717], [-1.554, 8.064, 7.78], [-1.556, 2.692, 7.781], [-3.095, 5.394, 7.826], [0.018, 5.383, 7.827], [1.475, 2.644, 9.554], [4.611, 2.698, 9.645], [-1.565, 2.644, 9.648], [-3.066, 5.44, 9.718], [0.074, 5.386, 9.72], [3.023, 3.538, 10.226], [1.526, 0.907, 10.354], [-0.002, 3.561, 10.361], [-3.055, 3.648, 10.423], [-1.476, 6.288, 10.425], [-1.433, 4.097, 12.17], [-4.95, 4.802, 12.176], [2.088, 3.019, 12.254], [-1.972, 2.186, 13.368], [3.999, 2.61, 13.369], [1.638, 1.24, 13.473], [0.322, 3.522, 13.474], [-3.241, 4.423, 13.488], [-0.915, 5.766, 13.49], [-0.18, 1.706, 14.759], [-2.749, 6.209, 14.785], [0.881, 5.299, 14.786], [-0.931, 5.757, 16.057], [-1.97, 2.171, 16.046], [1.639, 1.268, 16.05], [0.346, 3.504, 16.05], [3.982, 2.616, 16.046], [-3.263, 4.413, 16.057], [-5.078, 4.855, 17.341], [-1.455, 3.959, 17.342], [2.163, 3.058, 17.336], [-3.267, 4.41, 18.637], [0.358, 3.517, 18.628], [3.976, 2.612, 18.626], [-1.98, 2.164, 18.626], [1.655, 1.269, 18.628], [-0.938, 5.753, 18.637], [-2.746, 6.195, 19.914], [0.872, 5.308, 19.914], [-0.165, 1.714, 19.895]]}, "structure_relaxed_in_r2scan": {"lattice_angstrom": [[4.659, 2.69, 0.0], [-6.212, 5.38, 0.0], [0.803, -3.102, 35.285]], "species": ["H", "H", "H", "H", "H", "H", "Er", "Er", "Er", "H", "H", "H", "H", "H", "H", "Al", "Al", "Al", "Al", "Al", "N", "N", "N", "N", "N", "Al", "Al", "Al", "Al", "Al", "N", "N", "N", "N", "N", "Al", "Al", "Al", "Al", "Al", "N", "N", "N", "N", "N", "Al", "Al", "Al", "Al", "Al", "N", "N", "N", "N", "N", "Al", "Al", "Al", "Al", "Al", "N", "N", "N", "N", "N", "Al", "Al", "Al", "Al", "Al", "N", "N", "N", "N", "N", "Al", "Al", "Al", "Al", "Al", "N", "N", "N", "N", "N", "Al", "Al", "Al", "Al", "Al", "N", "N", "N", "N", "N", "Al", "Al", "Al", "Al", "Al", "N", "N", "N", "N", "N", "Er", "Er", "Er", "H", "H", "H", "H", "H", "H", "Er", "Er", "Er", "H", "H", "H", "H", "H", "H", "Er", "Er", "Er", "H", "H", "H", "H", "H", "H", "Er", "Er", "Er"], "cartesian_positions_angstrom": [[0.833, 4.371, -14.379], [-2.807, 5.254, -14.382], [-0.455, 6.601, -14.385], [-1.51, 3.01, -14.387], [-0.2, 0.773, -14.33], [2.124, 2.128, -14.336], [-3.33, 3.456, -13.203], [-2.235, 7.004, -13.222], [0.291, 2.63, -13.22], [-0.323, 6.506, -11.868], [0.816, 4.535, -11.867], [-1.502, 2.833, -11.902], [-2.956, 5.351, -11.902], [-0.102, 0.494, -11.839], [1.932, 2.355, -11.838], [0.014, 5.387, -10.422], [-3.098, 5.382, -10.215], [-1.547, 2.695, -10.215], [0.014, 0.029, -10.208], [1.586, 2.687, -10.207], [-3.112, 3.583, -9.695], [-1.545, 6.278, -9.68], [0.005, 3.592, -9.68], [-4.643, 6.27, -9.631], [3.109, 3.603, -9.631], [-3.117, 3.58, -7.774], [-1.547, 6.269, -7.769], [-0.003, 3.595, -7.769], [-4.656, 6.272, -7.734], [3.104, 3.59, -7.734], [-3.1, 5.372, -7.177], [-1.557, 2.698, -7.177], [-1.555, 8.063, -7.171], [-0.0, 5.379, -7.173], [1.546, 2.691, -7.171], [-3.103, 5.376, -5.27], [-1.555, 2.694, -5.27], [-0.0, 5.38, -5.27], [-0.002, -0.004, -5.266], [1.549, 2.69, -5.266], [1.553, 0.895, -4.688], [-3.107, 3.586, -4.683], [-1.554, 6.274, -4.684], [3.104, 3.588, -4.688], [-0.002, 3.587, -4.684], [1.553, 0.897, -2.781], [-3.106, 3.586, -2.781], [-1.553, 6.276, -2.781], [3.106, 3.586, -2.781], [0.0, 3.586, -2.781], [-3.106, 5.38, -2.193], [-1.553, 2.69, -2.193], [0.0, 5.38, -2.193], [0.0, 0.0, -2.193], [1.553, 2.69, -2.193], [-3.106, 5.38, -0.294], [-1.553, 2.69, -0.294], [0.0, 5.38, -0.294], [0.0, 0.0, -0.294], [1.553, 2.69, -0.294], [1.553, 0.897, 0.294], [-3.106, 3.586, 0.294], [-1.553, 6.276, 0.294], [3.106, 3.586, 0.294], [0.0, 3.586, 0.294], [1.553, 0.897, 2.193], [-3.106, 3.586, 2.193], [-1.553, 6.276, 2.193], [3.106, 3.586, 2.193], [0.0, 3.586, 2.193], [-3.106, 5.38, 2.781], [-1.553, 2.69, 2.781], [0.0, 5.38, 2.781], [0.0, 0.0, 2.781], [1.553, 2.69, 2.781], [-3.098, 5.38, 4.685], [-1.554, 2.694, 4.686], [0.004, 5.386, 4.685], [0.002, -0.003, 4.686], [1.554, 2.69, 4.688], [1.558, 0.891, 5.263], [-3.104, 3.593, 5.283], [-1.546, 6.274, 5.282], [3.11, 3.589, 5.266], [-0.002, 3.594, 5.263], [-4.648, 6.261, 7.164], [-0.008, 3.604, 7.164], [3.107, 3.587, 7.17], [-1.535, 6.272, 7.197], [-3.1, 3.604, 7.198], [1.536, 2.68, 7.698], [-1.548, 8.07, 7.751], [-1.549, 2.694, 7.752], [-3.091, 5.399, 7.798], [0.024, 5.384, 7.798], [1.482, 2.648, 9.562], [4.62, 2.708, 9.648], [-1.554, 2.648, 9.651], [-3.061, 5.445, 9.733], [0.08, 5.388, 9.735], [3.028, 3.541, 10.191], [1.53, 0.905, 10.318], [-0.001, 3.565, 10.321], [-3.038, 3.653, 10.352], [-1.463, 6.301, 10.355], [-1.482, 4.056, 12.179], [-5.011, 4.78, 12.185], [2.071, 3.01, 12.246], [-1.988, 2.173, 13.288], [3.977, 2.596, 13.3], [1.615, 1.219, 13.382], [0.292, 3.508, 13.391], [-3.282, 4.406, 13.405], [-0.947, 5.738, 13.405], [-0.2, 1.695, 14.683], [-2.778, 6.195, 14.698], [0.854, 5.282, 14.697], [-0.955, 5.74, 15.939], [-1.992, 2.154, 15.934], [1.617, 1.255, 15.935], [0.326, 3.492, 15.924], [3.96, 2.603, 15.923], [-3.286, 4.4, 15.927], [-5.097, 4.846, 17.167], [-1.475, 3.949, 17.169], [2.145, 3.05, 17.163], [-3.284, 4.398, 18.408], [0.337, 3.505, 18.407], [3.956, 2.599, 18.403], [-2.0, 2.154, 18.392], [1.634, 1.256, 18.396], [-0.956, 5.743, 18.398], [-2.763, 6.186, 19.654], [0.853, 5.3, 19.653], [-0.187, 1.702, 19.64]]}}, {"contact_face": "(111)", "contact_strains_percent": [-0.6, -0.6], "area_angstrom2": 33.4, "formula": "H27Al36Er12N36", "electron_barrier_eV": 2.51, "hole_barrier_eV": 3.1, "interface_energy_J_per_m2": 1.9, "rough_electron_barrier_at_the_opposite_face_eV": 0.37, "k_mesh": [6, 6, 1], "largest_force_eV_per_angstrom": 0.107, "relaxation_settled": true, "thickest_mixed_layer_angstrom": 0.0, "contact_atoms": 39, "contact_atoms_over_3.6_angstrom_from_the_semiconductors": 23, "structure_from_the_learned_potential": {"lattice_angstrom": [[6.212, 0.0, 0.0], [3.106, 5.38, 0.0], [0.389, 0.897, 34.948]], "species": ["H", "H", "H", "H", "H", "Er", "Er", "Er", "H", "H", "H", "H", "H", "Al", "Al", "Al", "Al", "N", "N", "N", "N", "Al", "Al", "Al", "Al", "N", "N", "N", "N", "Al", "Al", "Al", "Al", "N", "N", "N", "N", "Al", "Al", "Al", "Al", "N", "N", "N", "N", "Al", "Al", "Al", "Al", "N", "N", "N", "N", "Al", "Al", "Al", "Al", "N", "N", "N", "N", "Al", "Al", "Al", "Al", "N", "N", "N", "N", "Al", "Al", "Al", "Al", "N", "N", "N", "N", "Al", "Al", "Al", "Al", "N", "N", "N", "N", "Er", "Er", "Er", "H", "H", "H", "H", "H", "H", "H", "H", "Er", "Er", "Er", "H", "H", "H", "H", "H", "H", "Er", "Er", "Er", "H", "H", "H"], "cartesian_positions_angstrom": [[2.026, 5.394, -17.518], [5.117, 3.687, -17.977], [4.124, 1.8, -14.163], [7.19, 3.593, -14.166], [0.987, 0.028, -14.168], [5.13, -0.004, -13.345], [5.126, 3.611, -13.388], [2.041, 1.805, -13.418], [6.181, 1.81, -12.754], [3.086, 0.003, -12.039], [4.195, 2.506, -11.809], [3.501, 5.067, -11.812], [7.84, 3.184, -11.818], [3.105, 0.0, -10.225], [7.769, 2.744, -10.172], [3.156, 5.35, -10.16], [4.614, 2.666, -10.167], [6.174, 3.589, -9.702], [4.678, 0.86, -9.705], [1.577, 0.932, -9.7], [3.107, 3.585, -9.591], [6.199, 3.587, -7.724], [1.562, 0.91, -7.722], [4.666, 0.884, -7.723], [3.107, 3.586, -7.686], [3.107, -0.0, -7.194], [0.013, 0.008, -7.185], [4.662, 2.675, -7.184], [7.753, 2.696, -7.182], [0.005, 0.004, -5.251], [7.761, 2.691, -5.25], [6.213, 5.379, -5.254], [4.662, 2.684, -5.251], [4.66, 0.893, -4.701], [6.21, 3.587, -4.7], [1.556, 0.898, -4.701], [3.107, 3.586, -4.708], [4.659, 0.897, -2.781], [6.212, 3.586, -2.781], [1.553, 0.897, -2.781], [3.106, 3.586, -2.781], [0.0, 0.0, -2.193], [7.765, 2.69, -2.193], [6.212, 5.38, -2.193], [4.659, 2.69, -2.193], [0.0, 0.0, -0.294], [7.765, 2.69, -0.294], [6.212, 5.38, -0.294], [4.659, 2.69, -0.294], [4.659, 0.897, 0.294], [6.212, 3.586, 0.294], [1.553, 0.897, 0.294], [3.106, 3.586, 0.294], [4.659, 0.897, 2.193], [6.212, 3.586, 2.193], [1.553, 0.897, 2.193], [3.106, 3.586, 2.193], [0.0, 0.0, 2.781], [7.765, 2.69, 2.781], [6.212, 5.38, 2.781], [4.659, 2.69, 2.781], [-0.0, -0.002, 4.671], [7.764, 2.692, 4.671], [6.216, 5.38, 4.672], [4.66, 2.69, 4.675], [4.662, 0.895, 5.287], [6.212, 3.588, 5.285], [1.553, 0.896, 5.272], [3.104, 3.585, 5.285], [1.553, 0.895, 7.146], [4.668, 0.902, 7.173], [6.201, 3.59, 7.169], [3.107, 3.58, 7.169], [4.656, 2.691, 7.784], [3.101, 0.012, 7.781], [0.017, -0.003, 7.788], [7.756, 2.678, 7.781], [3.141, 0.039, 9.646], [3.132, 5.341, 9.66], [7.717, 2.69, 9.644], [4.651, 2.688, 9.672], [3.083, 3.563, 10.308], [6.194, 3.611, 10.29], [4.693, 0.895, 10.271], [1.559, 0.895, 10.496], [5.533, 0.907, 12.399], [5.508, 4.489, 12.319], [2.446, 2.695, 12.384], [7.596, 4.487, 12.62], [4.513, 2.693, 12.602], [3.508, 4.564, 13.246], [6.628, 2.606, 13.24], [3.374, 0.891, 13.248], [5.481, 0.901, 14.696], [5.561, 4.452, 14.577], [2.463, 2.733, 14.673], [3.419, 0.868, 15.534], [6.567, 2.715, 15.5], [3.517, 4.505, 15.52], [4.449, 2.664, 16.209], [7.668, 4.461, 16.201], [1.375, 0.988, 16.217], [3.37, 0.998, 17.81], [6.675, 2.744, 17.721], [3.42, 4.37, 17.731], [4.532, 2.668, 18.519], [7.609, 4.547, 18.515], [1.329, 0.884, 18.517], [5.525, 4.488, 19.37], [5.529, 0.914, 19.48], [2.412, 2.706, 19.327]]}, "structure_relaxed_in_r2scan": {"lattice_angstrom": [[6.212, 0.0, 0.0], [3.106, 5.38, 0.0], [0.422, 0.906, 34.635]], "species": ["H", "H", "H", "H", "H", "Er", "Er", "Er", "H", "H", "H", "H", "H", "Al", "Al", "Al", "Al", "N", "N", "N", "N", "Al", "Al", "Al", "Al", "N", "N", "N", "N", "Al", "Al", "Al", "Al", "N", "N", "N", "N", "Al", "Al", "Al", "Al", "N", "N", "N", "N", "Al", "Al", "Al", "Al", "N", "N", "N", "N", "Al", "Al", "Al", "Al", "N", "N", "N", "N", "Al", "Al", "Al", "Al", "N", "N", "N", "N", "Al", "Al", "Al", "Al", "N", "N", "N", "N", "Al", "Al", "Al", "Al", "N", "N", "N", "N", "Er", "Er", "Er", "H", "H", "H", "H", "H", "H", "H", "H", "Er", "Er", "Er", "H", "H", "H", "H", "H", "H", "Er", "Er", "Er", "H", "H", "H"], "cartesian_positions_angstrom": [[2.059, 5.411, -17.892], [5.156, 3.598, -17.896], [4.104, 1.812, -14.111], [7.237, 3.586, -14.124], [0.997, -0.006, -14.105], [5.15, 0.056, -13.496], [5.198, 3.559, -13.502], [1.99, 1.777, -13.51], [6.189, 1.798, -12.697], [3.092, 0.0, -12.106], [4.266, 2.753, -11.798], [3.259, 5.013, -11.811], [7.998, 3.016, -11.81], [3.103, 0.002, -10.294], [7.793, 2.718, -10.214], [3.114, 5.341, -10.212], [4.622, 2.704, -10.208], [6.205, 3.594, -9.698], [4.658, 0.889, -9.702], [1.558, 0.902, -9.699], [3.104, 3.588, -9.563], [6.208, 3.588, -7.764], [1.553, 0.9, -7.764], [4.658, 0.894, -7.764], [3.104, 3.588, -7.703], [3.105, 0.001, -7.189], [0.0, 0.012, -7.171], [4.666, 2.683, -7.172], [7.752, 2.687, -7.171], [-0.0, 0.007, -5.262], [7.758, 2.688, -5.262], [6.211, 5.38, -5.269], [4.663, 2.687, -5.263], [4.656, 0.896, -4.689], [6.211, 3.589, -4.689], [1.554, 0.896, -4.689], [3.105, 3.587, -4.698], [4.659, 0.897, -2.781], [6.212, 3.586, -2.781], [1.553, 0.897, -2.781], [3.106, 3.586, -2.781], [0.0, 0.0, -2.193], [7.765, 2.69, -2.193], [6.212, 5.38, -2.193], [4.659, 2.69, -2.193], [0.0, 0.0, -0.294], [7.765, 2.69, -0.294], [6.212, 5.38, -0.294], [4.659, 2.69, -0.294], [4.659, 0.897, 0.294], [6.212, 3.586, 0.294], [1.553, 0.897, 0.294], [3.106, 3.586, 0.294], [4.659, 0.897, 2.193], [6.212, 3.586, 2.193], [1.553, 0.897, 2.193], [3.106, 3.586, 2.193], [0.0, 0.0, 2.781], [7.765, 2.69, 2.781], [6.212, 5.38, 2.781], [4.659, 2.69, 2.781], [-0.006, -0.004, 4.688], [7.757, 2.692, 4.688], [6.211, 5.38, 4.687], [4.654, 2.689, 4.693], [4.657, 0.895, 5.269], [6.205, 3.589, 5.267], [1.548, 0.895, 5.25], [3.097, 3.583, 5.267], [1.544, 0.894, 7.148], [4.662, 0.903, 7.185], [6.189, 3.591, 7.181], [3.097, 3.574, 7.183], [4.647, 2.69, 7.751], [3.093, 0.016, 7.744], [0.01, -0.006, 7.746], [7.74, 2.675, 7.739], [3.132, 0.043, 9.646], [3.122, 5.332, 9.648], [7.694, 2.689, 9.634], [4.642, 2.689, 9.69], [3.057, 3.551, 10.223], [6.182, 3.625, 10.233], [4.697, 0.89, 10.22], [1.547, 0.895, 10.439], [5.6, 0.931, 12.369], [5.588, 4.482, 12.349], [2.52, 2.705, 12.35], [7.682, 4.5, 12.432], [4.572, 2.702, 12.278], [3.546, 4.495, 13.157], [6.64, 2.7, 13.152], [3.527, 0.923, 13.148], [5.526, 0.898, 14.537], [5.624, 4.447, 14.523], [2.501, 2.75, 14.605], [3.477, 0.899, 15.375], [6.613, 2.659, 15.378], [3.568, 4.553, 15.391], [4.47, 2.707, 16.015], [7.694, 4.434, 16.002], [1.483, 0.984, 16.115], [3.474, 0.966, 17.585], [6.672, 2.711, 17.586], [3.474, 4.45, 17.597], [4.55, 2.698, 18.276], [7.629, 4.508, 18.271], [1.428, 0.912, 18.291], [5.558, 4.502, 19.033], [5.569, 0.895, 19.042], [2.476, 2.71, 18.992]]}}], "notes_on_the_results": {"notes": ["the search could add or remove atoms at the chemical potentials given, as if from a reservoir, and the interface energy includes what that gained; had the two crystals been their only source, with pure elements left over, the same cells would give 1.97 J/m², or less if those elements reacted in turn"]}, "run_times": ["structure search with the learned potential PET-MAD, 2 runs (111 to 135 atoms): 649 to 703 s each on 16 vCPUs (AMD EPYC).", "r²SCAN relaxation in our DFT code, 2 runs (111 to 135 atoms): 122 to 316 s each on 16 vCPUs (AMD EPYC, Intel Xeon).", "r²SCAN single point in our DFT code (135 atoms): 353 s on 16 vCPUs (Intel Xeon).", "r²SCAN single point in our DFT code (111 atoms): 83 s on 16 vCPUs (Intel Xeon)."]}